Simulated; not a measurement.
{"formula": "Ca2Zr3O8", "space_group": "C2/m", "property": "Seebeck coefficient against doping and temperature", "of": {"carriers": "holes"}, "method": {"name": "Boltzmann equation at a constant relaxation time, on HSE06's bands with spin–orbit coupling, as our own script fitted them to its levels and r²SCAN's", "program": "The DFT code and BoltzTraP2 26.3.1"}, "notes": ["BoltzTraP2 interpolated the bands from 339 k-points that symmetry leaves distinct, and misses further points near the edges by about 2 meV.", "Each mass is that of one parabolic band with as many holes and the same conductivity or Seebeck coefficient.", "The values without an axis are for grains of all orientations side by side. In so low a symmetry the axes are the conductivity's principal ones, which are found anew at each doping and temperature.", "While one sign of carrier conducts, the coefficient depends on how the relaxation time changes with energy, and not on its length. The second set of values has scattering in proportion to the density of states, which in doped crystals missed measurements by more, nearly always falling short, and sometimes had the wrong sign.", "Doping only moves the Fermi level in the static crystal's bands, which is crude at 10²¹ per cm³. Phonon drag and polarons are left out, and whether the crystal can be so doped or so heated isn't calculated.", "The remaining notes are on the crystal's structure and ground state.", "The gap in r²SCAN is typically 20 to 30% too narrow, by our tests."], "caution": "Some of these results are doubtful; see the notes after them.", "values": {"net_doping_per_cm3": [1e+18, 1e+19, 1e+20, 1e+21], "seebeck_coefficient_microvolt_per_K": {"300 K": [744, 545, 348, 159], "600 K": [802, 604, 406, 207], "900 K": [836, 637, 439, 240]}, "seebeck_coefficient_with_scattering_by_density_of_states_microvolt_per_K": {"300 K": [679, 481, 288, 124], "600 K": [770, 572, 374, 182], "900 K": [809, 610, 412, 215]}, "seebeck_coefficient_by_axis_microvolt_per_K": {"best conducting": {"300 K": [749, 551, 354, 163], "600 K": [803, 604, 406, 206], "900 K": [831, 632, 434, 235]}, "second": {"300 K": [734, 536, 339, 146], "600 K": [793, 594, 396, 198], "900 K": [830, 632, 434, 236]}, "third": {"300 K": [743, 545, 349, 168], "600 K": [817, 619, 420, 224], "900 K": [856, 658, 460, 262]}}, "conductivity_over_relaxation_time_1e18_per_ohm_m_s": {"300 K": [0.011, 0.11, 1.1, 10], "600 K": [0.0084, 0.084, 0.83, 7.8], "900 K": [0.0064, 0.064, 0.64, 6.0]}, "conductivity_over_relaxation_time_by_axis_1e18_per_ohm_m_s": {"best conducting": {"300 K": [0.017, 0.17, 1.7, 16], "600 K": [0.013, 0.13, 1.3, 13], "900 K": [0.01, 0.1, 1.0, 9.6]}, "second": {"300 K": [0.01, 0.1, 1.0, 9.2], "600 K": [0.0072, 0.072, 0.72, 6.6], "900 K": [0.0053, 0.053, 0.53, 5.0]}, "third": {"300 K": [0.0055, 0.055, 0.55, 5.0], "600 K": [0.0045, 0.045, 0.45, 4.3], "900 K": [0.0037, 0.037, 0.37, 3.6]}}, "fermi_level_below_the_valence_band_top_eV": {"300 K": [-0.16, -0.1, -0.04, 0.04], "600 K": [-0.37, -0.26, -0.14, -0.01], "900 K": [-0.61, -0.43, -0.25, -0.07]}, "conductivity_mass_in_electron_masses": {"300 K": [2.6, 2.6, 2.6, 2.8], "600 K": [3.4, 3.4, 3.4, 3.6], "900 K": [4.4, 4.4, 4.4, 4.7]}, "seebeck_mass_in_electron_masses": {"300 K": [6.9, 6.9, 6.9, 6.6], "600 K": [5.5, 5.5, 5.4, 5.1], "900 K": [4.7, 4.7, 4.7, 4.5]}, "highest_power_factor_over_relaxation_time_1e10_W_per_m_K2_s": {"300 K": 26, "600 K": 33, "900 K": 35}, "doping_at_that_power_factor_per_cm3": {"300 K": 9e+20, "600 K": 1e+21, "900 K": 1e+21}, "seebeck_coefficient_at_that_power_factor_microvolt_per_K": {"300 K": 171, "600 K": 207, "900 K": 240}, "gap_of_these_bands_eV": 5.4}, "structure": {"cell": {"a": 11.301, "b": 6.514, "c": 5.422, "beta": 111.2}, "sites": [["Ca", "4i", 0.2799, 0, 0.849], ["Zr", "2a", 0, 0, 0], ["Zr", "4h", 0, 0.2639, 0.5], ["O", "4i", 0.1017, 0, 0.4138], ["O", "4i", 0.3968, 0, 0.5687], ["O", "8j", 0.1109, 0.2185, 0.8974]], "relaxed_in": "r²SCAN", "starting_structure": "a calculated one from the Open Quantum Materials Database"}, "ground_state": {"method": "r²SCAN", "program": "dft", "energy_above_hull_meV_per_atom": 59, "magnetic_order": "none"}, "notes_on_the_results": {"notes": ["The bands are r²SCAN's, corrected by a fit to HSE06's own levels at 40 k-points. Near the edges the fit misses a point that is left out of it by about 3 meV, on average.", "The bands have a gap of 5.40 eV, against a gap of 4.33 eV in r²SCAN with spin–orbit coupling.", "Within 0.3 eV of their top, the valence bands have maxima at a point near k = (0.01, 0.57, 0) (2 valleys), at a point near k = (0, 0.5, 0.5) (2 valleys, 0.01 eV lower), at a point near k = (0.33, 0, −0.39) (2 valleys, 0.03 eV lower), at the zone-boundary point k = (0.5, 0.5, −0.5) (2 valleys, 0.17 eV lower) and further off at other points. Here k is in the reciprocal axes of the conventional cell. Valleys with a barrier of under 15 meV between them count as one.", "The highest power factor is sought among the dopings of 10¹⁷ to 10²¹ per cm³ that give the coefficient the carriers' own sign, and leave the Fermi level within 0.5 eV of the gap. At 600 and 900 K it is still rising at one of those limits.", "The remaining notes are on the crystal's structure and ground state.", "Learned potentials relaxed some other structures of this formula and put them higher, and DFT didn't calculate them, so one may still be lower."], "on_the_method": {"known_error": "In our only tests with gaps over 1 eV in r²SCAN, on three oxides and TiCoSb, whose gaps reach 2.2 eV, it fell short of all 14 measured coefficients, typically by a third."}}, "run_times": {"this_property": ["r²SCAN+SOC single point with band energies, 7 runs (13 atoms, 60 k-points): from 8 s (bands at 3 k-points) to 38 s (bands at 101 k-points) on 16 vCPUs (AMD EPYC), summing to 2.5 min.", "Gaussian-process model of a hybrid's correction to the bands, 3 runs: 2 s each on 4 vCPUs (AMD EPYC), summing to 6 s.", "HSE06+SOC single point with band energies, 2 runs (13 atoms, 24 k-points, light settings): 87 s (bands at 13 k-points) and 1.9 min (bands at 18 k-points) on 16 vCPUs (AMD EPYC).", "BoltzTraP2, band interpolation and Boltzmann transport (13 atoms, 14 bands, 339 irreducible k-points): 7 s on 4 vCPUs (AMD EPYC).", "BoltzTraP2, band interpolation and search for valleys (13 atoms, 14 bands, 339 irreducible k-points): 3 s on 4 vCPUs (AMD EPYC).", "Together these used 95 vCPU-minutes."]}}